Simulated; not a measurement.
{"formula": "W", "space_group": "Pm-3n", "property": "barrier to an atom's migration", "of": {"atom": "W", "mechanism": "vacancy", "path": "the easiest that leads in all three directions"}, "method": {"name": "r²SCAN in a supercell, on paths from nudged elastic bands in the learned potential PET-MAD", "program": "The DFT code, with UPET 0.3.1 and ASE 3.30 for the paths"}, "notes": ["The barrier is the least energy, above the lowest form of one isolated vacancy, at which the hops that were found join into one network in three directions. The energy to make the vacancy, its binding to other defects, and zero-point motion are left out.", "The supercell has 64 atoms and repeats every 10.1 Å, with the crystal's lattice held. The vacancy is neutral, since the crystal is a metal.", "The potential's own values come from structures that the learned potential PET-MAD relaxed and DFT didn't. The potential was trained on r²SCAN.", "An element's sites are numbered in the order in which the structure lists them.", "Fixed settings of the search for hops, unless a run says otherwise: BFGS relaxes the defect's forms to 0.015 eV/Å or for 150 steps, whichever comes first. A band starts with 5 to 9 images between its ends, and has springs of 1 eV/Å² and the improved tangent. FIRE moves it to 0.3 eV/Å or for 25 steps, and then, with its top image climbing and looser limits for the others, to 0.04 eV/Å or for 80 steps. A band that passes a resting place is split there. A top image that hasn't settled is then moved on its own, by BFGS. A hop is given up if its ends relax to other places, if over 0.12 eV/Å is left on its top image, or if an atom jumps over 2.2 Å between images. In a larger cell BFGS relaxes each form and saddle to 0.01 eV/Å or for 110 steps, with a saddle kept from moving along its band. Any band still running 120 minutes into the search is stopped, and so is any relaxation at 180 minutes.", "Fixed settings of DFT's correction of a hop: it takes up to 10 quasi-Newton steps, which start from the potential's force constants and move no atom over 0.2 Å. They end once the next is predicted to change the energy by under 0.02 eV, or 0.06 after the last that is allowed, and that change is added. A saddle whose first forces reach 0.15 eV/Å (rms) is also tested by a step off it.", "The values leave out spin–orbit coupling.", "The remaining notes are on the crystal's structure and ground state.", "A real form can lie above another if it is made at high pressure or temperature. DFT can also misrank two forms, as r²SCAN puts rutile above anatase, and hcp Co above bcc."], "caution": "Some of these results are doubtful; see the notes after them.", "values": {"barrier_in_all_three_directions_eV": 2.8, "hops_calculated_in_DFT": [{"between": "W2 and W1", "length_Å": 2.83, "direction": "along ⟨210⟩", "saddle_above_the_lowest_form_eV": 2.8}], "energy_above_the_lowest_form_eV": {"W2": 0.0, "W1": 0.41}, "neighbours_of_the_moving_atom": {"at_the_limiting_saddle": "5 W at 2.50 to 2.71 Å", "nearest_other_atom_there": "W at 3.10 Å", "nearest_W_there_had_they_not_moved": "2.36 to 2.64 Å", "nearest_W_when_it_is_on_its_lattice_site": "12 at 2.83 Å"}, "by_the_learned_potential_alone": {"barrier_in_all_three_directions_without_size_correction_eV": 2.04, "energies_along_the_limiting_hop_without_size_correction_eV": [0.09, 0.6, 1.65, 2.04, 1.7, 0.64, 0.0], "limiting_hop_bows_by_Å": 0.1}}, "structure": {"cell": {"a": 5.054}, "sites": [["W", "2a", 0, 0, 0], ["W", "6c", 0.25, 0, 0.5]], "relaxed_in": "r²SCAN", "starting_structure": "a calculated one from the Open Quantum Materials Database"}, "ground_state": {"method": "r²SCAN", "program": "dft", "energy_above_hull_meV_per_atom": 111, "magnetic_order": "none"}, "notes_on_the_results": {"notes": ["As the potential relaxes it in this supercell, without DFT, the vacancy is lowest at W1. It is 0.09 eV higher at W2.", "For the other form, DFT's energy is that of a structure which the potential relaxed and DFT didn't, since DFT's forces on it were already small.", "The barrier isn't corrected for the strain between the defect and its periodic copies, which is often worth 0.1 eV. The potential's correction, from a cell of 256 atoms (17.5 Å), wasn't applied, since the potential is too far from r²SCAN here.", "On the potential's vacancy and saddle, r²SCAN found forces of 0.14 eV/Å (rms). Relaxing them in r²SCAN moved atoms by up to 0.06 Å. That took 1 step for the vacancy and 1 step for the saddle.", "The easiest path, which crosses the crystal along ⟨100⟩, or along a like direction in a separate row, takes 2.37 eV, by a calculation that rests partly on structures which only the potential relaxed.", "The saddle that limits the potential's easiest path in the larger cell lies there at 1.56 eV, against 1.78 eV in the supercell, so the cell's size may matter more than usual.", "In the supercell the potential has 1.78 eV for the saddle that limits its own easiest path, and on the same structures, with no atom moved, a second potential, PET-OMat, has 1.74 eV.", "The search follows a limited number of forms and hops, and can miss a lower path. Of 3 candidate hops, 2 were followed to a saddle.", "The remaining notes are on the crystal's structure and ground state.", "The crystal lies 111 meV per atom above another structure of this formula, a measured one (COD 9006486) in space group Im-3m."]}, "run_times": {"this_property": ["The learned potential PET-MAD, relaxations and nudged elastic bands for a vacancy's hops (63 atoms, at least 2 paths, minima and saddles relaxed again with 255 atoms): 82 s on 16 vCPUs (AMD EPYC).", "The learned potential PET-MAD, finite-difference Hessian to precondition DFT's steps, 3 runs (63 atoms): 35 to 73 s each on 4 vCPUs, summing to 2.7 min.", "r²SCAN single point, 6 runs (63 atoms, 54 k-points): 26 s to 5.0 min each on 16 vCPUs, summing to 18 min.", "Together these used 5.3 vCPU-hours."]}}